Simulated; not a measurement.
{"material": "amorphous Al₄₁B₃₂Si₂₀Zn₇ oxide", "nominal_atomic_percent": {"Al": 15.98, "B": 12.48, "O": 61.01, "Si": 7.8, "Zn": 2.73}, "how_its_cells_were_made": "The learned potential PET-MAD-S 1.6 cooled 6 melts of about 100 atoms (starting temperature 3700 to 4300 K) at 100 to 120 K/ps, with its pressure corrected to DFT's, to 45% of their starting temperature, and then to 300 K in a few ps. VASP, in r²SCAN+rVV10 without spin, then relaxed each glass's atoms and volume at 0 K. Springs kept the hot anions from pairing. So fast a quench leaves more disorder than a real glass has, and the composition may really crystallise or unmix.", "cell": "Number 1 of 6. One cell's values scatter about the glass's.", "atoms_in_the_cell": {"Al": 16, "B": 12, "O": 61, "Si": 8, "Zn": 3}, "structure": {"method": "A learned potential's quench, last relaxed in r²SCAN+rVV10 by our DFT code.", "cubic_cell_side_angstrom": 10.665, "positions_angstrom": {"Al": [[6.2, 0.31, 5.18], [5.64, 7.12, 2.45], [5.12, 1.78, 7.62], [9.25, 4.34, 3.12], [1.42, 8.3, 0.36], [1.42, 0.99, 1.41], [5.56, 10.64, 9.87], [9.57, 1.69, 1.27], [2.52, 3.93, 1.18], [9.63, 7.85, 9.63], [8.54, 7.32, 3.86], [9.36, 0.39, 6.29], [4.2, 2.19, 0.05], [1.26, 2.26, 9.42], [2.82, 6.55, 2.91], [8.19, 6.22, 1.07]], "B": [[0.43, 4.65, 8.15], [3.26, 10.39, 0.6], [3.78, 6.75, 0.12], [4.81, 4.3, 6.68], [6.85, 1.62, 1.31], [7.24, 0.05, 7.69], [1.29, 8.04, 3.43], [7.95, 4.22, 9.85], [0.74, 5.8, 10.47], [7.15, 2.61, 3.54], [4.62, 6.6, 6.96], [7.14, 8.66, 0.44]], "O": [[9.81, 0.44, 4.65], [8.02, 0.99, 1.13], [6.42, 8.36, 1.54], [2.61, 4.73, 2.97], [7.75, 3.82, 4.0], [7.6, 10.5, 6.35], [0.22, 9.15, 9.68], [1.37, 5.14, 0.76], [3.13, 8.78, 5.59], [5.81, 1.34, 0.47], [4.71, 6.02, 10.06], [4.31, 7.35, 3.72], [0.05, 4.13, 4.09], [1.68, 2.63, 2.32], [6.46, 5.71, 1.41], [5.32, 7.49, 6.2], [5.53, 9.54, 4.51], [3.29, 6.75, 7.23], [0.83, 9.25, 3.83], [4.47, 1.4, 9.19], [4.44, 3.84, 0.91], [4.01, 6.62, 1.52], [1.95, 9.97, 0.79], [4.97, 4.2, 5.3], [1.96, 2.93, 5.02], [0.09, 7.0, 0.11], [2.57, 2.96, 10.35], [9.3, 7.28, 8.05], [8.65, 5.2, 10.42], [1.5, 0.75, 8.68], [3.28, 1.02, 1.15], [2.74, 7.4, 10.29], [10.45, 5.11, 6.99], [7.03, 1.53, 4.31], [8.65, 3.32, 9.07], [1.66, 7.79, 2.09], [4.14, 3.29, 7.3], [4.22, 9.77, 10.63], [8.2, 0.73, 8.43], [0.69, 5.5, 9.14], [9.42, 3.28, 1.83], [8.3, 7.81, 0.22], [10.4, 10.08, 7.24], [0.83, 7.45, 6.57], [10.53, 0.41, 2.22], [6.58, 4.06, 10.03], [1.66, 6.99, 4.18], [6.83, 6.83, 3.8], [6.7, 2.58, 7.42], [5.27, 5.44, 7.31], [9.17, 6.8, 5.4], [9.31, 2.17, 6.7], [2.16, 9.09, 7.97], [9.03, 6.05, 2.61], [6.65, 2.61, 2.26], [9.01, 8.91, 3.28], [0.78, 3.34, 8.1], [4.84, 1.1, 5.99], [0.3, 1.7, 0.16], [6.92, 9.56, 10.17], [5.97, 10.58, 8.07]], "Si": [[2.32, 8.0, 6.79], [5.53, 4.91, 0.28], [10.13, 10.06, 3.5], [0.87, 10.0, 8.36], [4.59, 8.36, 5.01], [8.19, 2.31, 7.91], [10.06, 6.75, 6.73], [1.54, 3.63, 3.63]], "Zn": [[0.15, 3.27, 6.03], [3.74, 2.5, 5.41], [6.43, 5.18, 4.64]]}}, "density": {"method": "The volume that VASP's r²SCAN+rVV10 gave after the learned potential's quench.", "known_error": "It was 4% from the measured density (root mean square) in 45 oxide glasses and dense films.", "g_per_cm3": 2.68}, "thermal_conductivity": {"method": "Calculated by the harmonic theory of Allen and Feldman, in r²SCAN+rVV10 without spin, by our plane-wave PAW DFT code. That relaxed the cell's atoms again at its volume, to 0.003 eV/Å, and found its force constants by perturbation theory, at 500 eV and Γ. They were interpolated to 4×4×4 wavevectors, with the long-ranged forces of the Born charges. A mode's diffusivity sums its couplings to the others by the heat flux, and we gave that sum's delta function a Gaussian's standard deviation of 1.6 meV, which is four spacings of the lower half of the modes. The modes have Bose–Einstein statistics, and the structure is frozen at every temperature. Anharmonicity, the long free paths of sound waves, any electrons' heat and a film's interfaces are left out.", "known_error": "It usually reads low, and it failed its check on films. For about 55 bulk oxide glasses at room temperature, it gave a median 0.8 of the measured value, and 0.65 to 1.1 for eight in ten. About a quarter of those were measured as diffusivities, which we multiplied by our own heat capacities. For 19 oxide and nitride films the median was 0.8 too, but that range was 0.5 to 1.6, and it predicted the changes between one laboratory's films no better than assuming none. In–Zn and In–Ga–Zn oxides read 0.45 to 0.75, and no oxide of Hf or Zr could be checked. Other temperatures are nearly unchecked, and the cold values can be much lower still, as Si₃N₄'s was at 100 K.", "at_300_k_w_per_m_k": 0.854, "along_x_y_and_z_at_300_k_w_per_m_k": [0.847, 0.899, 0.816], "by_temperature_w_per_m_k": {"100 K": 0.387, "150 K": 0.561, "200 K": 0.69, "250 K": 0.784, "300 K": 0.854, "400 K": 0.945, "500 K": 1.0, "600 K": 1.03}}, "dielectric_response": {"method": "Perturbation theory in r²SCAN+rVV10 by our DFT code, on a shifted 2×2×2 mesh, with the ions' part from the harmonic modes at Γ. One soft mode can dominate that part in a cell.", "known_error": "These weren't themselves checked against measurements. In 356 oxide cells both constants were a median 2% above those of a method in VASP, whose static constant erred by about 25% against measured oxides. That one was 1.6 to 1.8 times too high for five of nine films with much La or Zr, and only 0.4 to 0.6 of the four highest measured constants, those of Nb₂O₅, SrTa₂O₆, LaLuO₃ and a bismuth borate.", "electronic_dielectric_constant": 2.48, "static_dielectric_constant": 5.25, "mean_born_charges_e": {"Al": 2.75, "B": 2.11, "O": -1.65, "Si": 3.18, "Zn": 2.0}}, "run_times": ["r²SCAN+rVV10 relaxation, perturbation theory with a field and Allen–Feldman sums in our DFT code (100 atoms): 427 s on 16 vCPUs (AMD EPYC)."]}